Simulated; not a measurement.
{"formula": "TiFe5", "space_group": "Cmmm", "property": "Bader charges", "method": {"name": "r²SCAN, with Bader's analysis of the density", "program": "our DFT code", "known_error": "In our tests on over 100 crystals, our DFT code's and VASP's mean charges of an element differed by 0.01 e in the median, and by about 0.3 e at most, in perchlorates, where our DFT code's match a calculation with all the electrons."}, "notes": ["Sites are numbered by element in the order of the structure's list, and are given only where an element's atoms differ by 0.05 e or more.", "A Bader charge is not an oxidation state: in a salt it's usually smaller, and in an alloy it also counts how the atoms share the space.", "Our own script averages the atoms' charges, and gives any maximum of the density on a bond between two like atoms of a non-metal or metalloid to those atoms.", "Electrons between the atoms, as in an electride, count as an atom's unless the density has a maximum there.", "The remaining notes are on the crystal's structure and ground state.", "r²SCAN puts the magnetic metals Cr, Fe and Co too low in energy beside many of their compounds, so one that has been made can seem unstable, most of all where that element is among its competing phases.", "r²SCAN can give a metal moments that are too large, or that the real one lacks, and can choose the wrong order."], "structure": {"cell": {"a": 4.096, "b": 8.834, "c": 4.033}, "sites": [["Ti", "2a", 0, 0, 0], ["Fe", "2c", 0.5, 0, 0.5], ["Fe", "4i", 0, 0.3305, 0], ["Fe", "4j", 0, 0.1721, 0.5]], "relaxed_in": "r²SCAN", "starting_structure": "a calculated one from the Alexandria database"}, "values": {"mean_charges_e": {"Ti": 1.23, "Fe": -0.25}, "charges_of_unlike_sites_e": {"Fe1": -0.2, "Fe2": -0.28, "Fe3": -0.24}, "mean_basin_volumes_Å3": {"Ti": 9.5, "Fe": 12.7}}, "ground_state": {"method": "r²SCAN", "program": "our DFT code", "energy_above_hull_meV_per_atom": 31, "magnetic_order": "ferrimagnetic"}, "run_times": {"this_property": ["Our DFT code, r²SCAN single point with Bader charges (6 atoms, 1,152 k-points, spin-polarised): 86 s on 4 vCPUs (AMD EPYC)."]}}